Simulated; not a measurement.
{"formula": "LaCl3", "space_group": "P6_3/m", "property": "Bader charges", "method": {"name": "r²SCAN+rVV10, with Bader's analysis of the density", "program": "our DFT code", "known_error": "In our tests on over 100 crystals, our DFT code's and VASP's mean charges of an element differed by 0.01 e in the median, and by about 0.3 e at most, in perchlorates, where our DFT code's match a calculation with all the electrons."}, "notes": ["A Bader charge is not an oxidation state: in a salt it's usually smaller, and in an alloy it also counts how the atoms share the space.", "Our own script averages the atoms' charges, and gives any maximum of the density on a bond between two like atoms of a non-metal or metalloid to those atoms.", "The remaining notes are on the crystal's structure and ground state.", "The gap of a halide in r²SCAN+rVV10 is typically 25 to 35% too narrow, by our tests."], "caution": "The crystal's structure or ground state is in some doubt; see the notes after the results.", "values": {"mean_charges_e": {"La": 2.13, "Cl": -0.71}, "mean_basin_volumes_Å3": {"La": 19.5, "Cl": 27.5}}, "structure": {"cell": {"a": 7.461, "c": 4.37}, "sites": [["La", "2c", "1/3", "2/3", 0.25], ["Cl", "6h", 0.3861, 0.0859, 0.25]], "relaxed_in": "r²SCAN+rVV10", "starting_structure": "a calculated one from the Materials Project"}, "ground_state": {"method": "r²SCAN+rVV10", "program": "our DFT code", "energy_above_hull_meV_per_atom": 0, "magnetic_order": "none"}, "notes_on_the_results": {"notes": ["The basins leave out 3% of the cell, where the density is under 0.001 electrons per bohr³.", "The remaining notes are on the crystal's structure and ground state.", "Learned potentials relaxed some other structures of this formula and put them higher, and DFT didn't calculate them, so one may still be lower."]}, "run_times": {"this_property": ["Our DFT code, r²SCAN+rVV10 single point with Bader charges (8 atoms, 225 k-points): 11 s on 4 vCPUs (AMD EPYC)."]}}